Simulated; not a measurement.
{"title": "A matched pair for the selective deposition of Mo: MoF₆, with AcOH as the inhibitor, on W(110) and on Si₃N₄", "precursor": "MoF₆ [molybdenum hexafluoride]", "inhibitor": "AcOH [acetic acid]", "co-reactant": "H₂ [hydrogen]", "series": ["Selective deposition: each precursor, after AcOH [acetic acid], on two surfaces. The first is bare W(110), and the second is amorphous Si₃N₄ with 4.3 NH₂ and 4.3 NH per nm²", "Selective deposition: MoF₆ [molybdenum hexafluoride], after each inhibitor, on two surfaces. The first is bare W(110), and the second is amorphous Si₃N₄ with 4.3 NH₂ and 4.3 NH per nm²"], "method": "Plane-wave PAW DFT, on periodic slabs. Learned potentials quenched any glass and proposed the poses and paths, and r²SCAN+rVV10 refined the lowest, so it gives the structures, bond lengths and charges. The other functionals' energies are single points on those structures, with hybrids only where the slab has a gap. A lower pose or path may exist, and only a few sorts of first reaction were searched. On a layer those were up to three sorts at what is left of the surface, and one attack on the inhibitor.", "known_errors": "Such calculations failed our test of whether they predict a measured selectivity. A kinetic rule, which we fixed beforehand, turned their energies into a call of growth on one surface, on the other, or with no selectivity. It was right for 22 of 50 published cases (44%), where always saying “no selectivity” is right for 25. Of the 25 selective cases it got 6 and had 3 backwards, and it called 9 of the other 25 selective. Where all the functionals agreed it was right for 19 of 38. On 24 further cases it got 11, as does that same guess. This tests the slabs, the energies and that rule together, and says nothing of any one energy's accuracy. The simpler comparisons of rates that are given here weren't tested themselves, and neither they nor the methods' agreement should be read as a forecast of whether or where a film grows. Each surface is one small, ideal patch, which is taken to stay as it is. A rate is that of the most reactive site that was found, however scarce, so a face with few such sites can seem as reactive as one with many. Steps, grain boundaries, dirt, later reactions, the precursor's decomposition in the gas and the growth of nuclei are left out, so a ratio of first steps' rates isn't a film's selectivity. This method's transition states missed our check against measurements: r²SCAN+rVV10 put 18 of 19, mostly of small molecules on silicon and metals, lower against the gas than experiments do, and was off by 0.38 eV on average (76% of their mean size, or 3.7 decades in a rate at 250 °C), and rev-vdW-DF2 by 0.30 eV (59%). A second check judged r²SCAN+rVV10's mean errors by pass marks that we fixed beforehand. Its measurements are mostly of small molecules, and its desorptions mostly of weakly bound ones, near 200 K. The 55 free-energy barriers to desorption from metals were 22% off, mostly too high, which passes, but is no better than guessing one value for all (rev-vdW-DF2 was 30% off, mostly too low, and misses). Without Au and Ag r²SCAN+rVV10's error is 32%, which would miss. The 31 on bare oxides and graphite were 18% off, which passes (rev-vdW-DF2 was 29% off, and misses). The 20 prefactors of desorption were 1.5 decades off, mostly too high, which only just passes, but is no better than guessing one value for all. The 16 free-energy barriers to a first reaction on metals were 26% off, mostly too low, which misses (rev-vdW-DF2 was 26% off, mostly too low, and misses). The 14 free-energy barriers to a layer's decomposition on metals were 51% off, mostly too high, which misses, and is no better than guessing one value for all (rev-vdW-DF2 was 50% off, and misses). The worst was four times too high, in a perfect layer that left its fragments no free site, and 3 more layers gave no value. The 10 chances that a precursor reacts at a collision were 4.2 decades off, too high in 8, which misses, and is no better than guessing one value for all (rev-vdW-DF2 was 4.0 decades off, too high in 8, and misses). About half of those references are our estimates from the dose that saturates a face, whereas the calculation is for its best site. The 12 chances that H₂ or CH₄ reacts at a collision with a metal were 1.6 decades off, too high in 12, which passes (rev-vdW-DF2 was 1.0 decades off, too high in 10, and passes). The 43 full layers' densities were 27% off, which misses. On metals the outcome was right for 42 of 43 molecules that react on heating, and 18 of 27 that leave whole, which misses. Another 5 of its slowest cases hadn't ended. No rate was checked for a precursor of Mo, Ru or Hf, on a native oxide, or for any precursor on a layer. The Si₃N₄ slab isn't in its lowest form. The values here count from the slab as it was prepared, unless they say otherwise.", "definitions": "Energies are electronic ones, in eV, with no zero-point term. A binding energy, a top and a reaction energy count from the surface and the molecule apart, and are negative where they lie lower. A reaction's top is its highest saddle, or what stands in for one, and its products may lie higher still. Its barrier is that top above the whole molecule's bound state, as it's given. No barrier was searched between that state and the gas or a path's start, so the desorption barrier is taken as the binding's size. A reaction's values are those of the site where its path was followed, and its product may lie lower at another. A table of the fastest reaction's rates takes each method's own fastest at each temperature. But on a layer each reaction's way in from the gas was followed too, and gives the top where it's the harder step. A layer's loss counts from the intact layer, with any co-reactant apart. It's that of one of the better-held molecules, so a weaker one may go sooner, and the last ones later. A method that has no value for it is given r²SCAN+rVV10's in the fates. Those and the uptakes are a freshly dosed layer's, before any co-reactant. A star marks what is bound to the surface, and ·H a molecule or ligand that has taken up a hydrogen.", "rates": {"about": "Rates are by transition-state theory, from each named method's energies on r²SCAN+rVV10's structures, with a value for each temperature. The spread is the range of the methods' logarithms. rev-vdW-DF2 and optB88-vdW are close kin, so their agreement shows little. Gases are ideal, with their translation, rigid rotation, symmetry number and spin. Calculated vibrations are r²SCAN+rVV10's harmonic ones, of the whole molecule and of the surface's light atoms that it engages. A small imaginary one counts as real, and any under 50 cm⁻¹ is raised to that. Vibrations from the clean face are r²SCAN+rVV10's harmonic ones for the same sort of state without the inhibitor, so they leave out any entropy that crowding takes. Estimated vibrations come from a rule of ours, which turns a gas's rigid motions into soft vibrations and is fitted to calculated ones, so their prefactors are only typical ones. On 919 calculated states, most of them outside that fit, it misses the free energy's thermal part by 12% on average (about 13-fold in a rate at 280 °C), and by far more with bulky ligands, so it's shifted to match a like calculated state where there is one. Every site is taken to cover 0.2 nm², to match the calculated one, to ignore its neighbours and to trap each molecule that strikes it while it's empty. Desorption follows from that by detailed balance. “At once” marks a constant over kT/h, about 10¹³ s⁻¹, where this theory fails and no spread is given. A reaction's rate is how fast an unreacted site is converted for good, if that were its only reaction. A product can fall back until its by-product leaves, or until a further step uses it up, which is assumed to take a second. Only the time that a site spends unreacted is counted, so a rate can exceed that step's. A layer's group that leaves as a molecule counts as lost only once it's in the gas. An H atom that splits off an arriving molecule on a metal is assumed not to return. The rate includes the wait for a molecule, so it can't exceed the collisions, and methods that all reach that limit may still differ on the barrier. Tunnelling, other conformers and a weakly bound molecule's free gliding are left out, so the spread isn't the whole error. These are single steps on an ideal face, and not rates of growth.", "celsius": [250, 400, 550], "pressures_Pa": {"precursor": 10, "inhibitor": 100, "co-reactant": 100}}, "surfaces": {"W(110)": {"is": "bare W(110)", "work_function_eV": {"r²SCAN+rVV10": 4.99}}, "Si₃N₄": {"is": "amorphous Si₃N₄ with 4.3 NH₂ and 4.3 NH per nm²", "note": "This is one patch of 1.2 nm² of one glass, whose sites differ from each other and from other patches'. Its top has tetrahedra that share an edge, which may be unusually reactive.", "slab's_band_edges_from_the_vacuum_eV": {"r²SCAN+rVV10": {"highest_filled": -4.53, "lowest_empty": -0.76}, "HSE06-D3(BJ)": {"highest_filled": -5.15, "lowest_empty": -0.75}}}}, "precursor_on_the_clean_surfaces": {"W(110)": {"whole_molecule": {"held_by": "4 bonds between its F and the face's W and 2 bonds between its Mo and the face's W", "shortest_distances_Å": {"its F to the face's W": 2.05, "its Mo to the face's W": 3.19}, "its_most_stretched_bond": "Mo–F, by 15%", "bader_charge_of_the_bound_molecule_e": -1.7, "binding_energy_eV": {"r²SCAN+rVV10": -3.48, "rev-vdW-DF2": -2.59, "optB88-vdW": -2.76, "spread": "0.89 eV (26%)"}, "vibrations": "calculated", "desorption": {"log10_prefactor_per_second_at_400_C": 16.0, "log10_rate_constant_per_second": {"r²SCAN+rVV10": [-16.4, -9.1, -4.5], "rev-vdW-DF2": [-7.8, -2.4, 0.9], "optB88-vdW": [-9.4, -3.7, -0.1], "spread": [8.6, 6.7, 5.4]}}}, "fastest_reaction_by_r²SCAN+rVV10_at_400_C": {"equation": "MoF₆ → MoF₄* + F* + F*, in which further bonds part too", "doubts": ["Some of these results are doubtful; see the notes after them."], "sort": "scission of its Mo–F bond", "lengths_at_its_top_Å": {"Mo–F, parting": 2.26}, "bader_charge_of_the_gas's_atoms_at_its_end_e": -3.01, "barrier_eV": {"r²SCAN+rVV10": 0.24, "rev-vdW-DF2": -0.02, "optB88-vdW": 0.05, "spread": "0.26 eV (108%)"}, "reaction_energy_eV": {"r²SCAN+rVV10": -5.88, "rev-vdW-DF2": -4.99, "optB88-vdW": -5.07, "spread": "0.89 eV (15%)"}, "vibrations": "calculated and estimated", "log10_prefactor_per_second_at_400_C": 12.7, "notes_on_the_results": {"doubts": ["One of its bonds parts where no saddle was located, so its saddle is that of another stage.", "Its saddle is very loose, or another motion's.", "Bonds other than its own changed too, and the energies include that.", "Its reaction energy is that of a lower form of the product, to which no way was calculated."]}}, "other_reactions": [{"equation": "MoF₆ → MoF₄* + F* + F*", "doubts": ["Some of these results are doubtful; see the notes after them."], "r²SCAN+rVV10": {"reaction_energy_eV": -5.97}, "notes_on_the_results": {"doubts": ["No path was found.", "Its reaction energy is that of a lower form of the product, to which no way was calculated."]}}]}, "Si₃N₄": {"cell": "1.16 nm², 105 atoms before the gas, 1×1 k-points and 570 eV", "whole_molecule": {"held_by": "1 bond between its Mo and the face's N and 4 hydrogen bonds between its F and the face's H", "shortest_distances_Å": {"its Mo to the face's N": 2.32, "its F to the face's H": 2.12}, "bader_charge_of_the_bound_molecule_e": -0.38, "binding_energy_eV": {"r²SCAN+rVV10": -1.23, "rev-vdW-DF2": -0.95, "optB88-vdW": -1.14, "HSE06-D3(BJ)": -1.15, "spread": "0.28 eV (23%)"}, "vibrations": "calculated", "desorption": {"log10_prefactor_per_second_at_400_C": 17.3, "log10_rate_constant_per_second": {"r²SCAN+rVV10": [7.0, 9.3, 10.8], "rev-vdW-DF2": [9.7, 11.4, 12.5], "optB88-vdW": [7.9, 10.0, 11.3], "HSE06-D3(BJ)": [7.8, 9.9, 11.3], "spread": [2.7, 2.1, 1.7]}}}, "fastest_reaction_by_r²SCAN+rVV10_at_400_C": {"equation": "N–H* + MoF₆ → N–MoF₅* + HF", "doubts": ["Some of these results are doubtful; see the notes after them."], "sort": "exchange of its F with the face's N–H", "lengths_at_its_top_Å": {"N–H, parting": 1.43, "Mo–F, parting": 1.9, "Mo–N, forming": 2.2}, "barrier_eV": {"r²SCAN+rVV10": 0.59, "rev-vdW-DF2": 0.58, "optB88-vdW": 0.62, "HSE06-D3(BJ)": 0.6, "spread": "0.04 eV (7%)"}, "reaction_energy_with_the_by_product_in_the_gas_eV": {"r²SCAN+rVV10": -0.37, "rev-vdW-DF2": -0.33, "optB88-vdW": -0.47, "HSE06-D3(BJ)": -0.64, "spread": "0.31 eV (84%)"}, "desorption_barrier_of_the_by_product_eV": {"r²SCAN+rVV10": 0.44, "rev-vdW-DF2": 0.39, "optB88-vdW": 0.44, "HSE06-D3(BJ)": 0.35, "spread": "0.09 eV (20%)"}, "vibrations": "calculated", "log10_prefactor_per_second_at_400_C": 12.1, "notes_on_the_results": {"doubts": ["Another proposed path, which might be lower, came to nothing in DFT."]}}, "other_reactions": [{"equation": "MoF₆ → MoF₅* + F*, opening one of the face's Si–N bonds", "r²SCAN+rVV10": {"reaction_energy_eV": -1.85}, "notes_on_the_results": {"doubts": ["At 400 °C its product mostly falls back."]}}]}}, "inhibitor_on_the_clean_surfaces": {"W(110)": {"doubts": ["Some of these results are doubtful; see the notes after them."], "whole_molecule": {"held_by": "1 bond between its C and the face's W and 3 bonds between its O and the face's W", "shortest_distances_Å": {"its C to the face's W": 2.2, "its O to the face's W": 2.11}, "its_most_stretched_bond": "C–O, by 21%", "bader_charge_of_the_bound_molecule_e": -1.06, "binding_energy_eV": {"r²SCAN+rVV10": -2.12, "rev-vdW-DF2": -1.82, "optB88-vdW": -1.83, "spread": "0.30 eV (14%)"}, "vibrations": "calculated", "desorption": {"log10_prefactor_per_second_at_400_C": 18.6, "log10_rate_constant_per_second": {"r²SCAN+rVV10": [-1.2, 3.3, 6.0], "rev-vdW-DF2": [1.7, 5.5, 7.9], "optB88-vdW": [1.6, 5.4, 7.8], "spread": [2.9, 2.2, 1.9]}}}, "fastest_reaction_by_r²SCAN+rVV10_at_400_C": {"equation": "AcOH → OAc* + H*, by O–H scission", "sort": "scission of its O–H bond", "lengths_at_its_top_Å": {"O–H, parting": 1.28}, "bader_charge_of_the_gas's_atoms_at_its_end_e": -1.18, "vibrations": "calculated and estimated", "log10_prefactor_per_second_at_400_C": 15.2}, "log10_rate_of_the_fastest_reaction_per_site_per_second": {"r²SCAN+rVV10": [5.4, 5.4, 5.4], "rev-vdW-DF2": [5.5, 5.4, 5.4], "optB88-vdW": [5.5, 5.4, 5.4], "spread": [0.1, 0.0, 0.0]}, "other_reactions": [{"equation": "AcOH → C₂H₃O₂* + H*, by C–H scission", "doubts": ["Some of these results are doubtful; see the notes after them."], "notes_on_the_results": {"doubts": ["Its reaction energy is that of a lower form of the product, to which no way was calculated."]}}], "notes_on_the_results": {"doubts": ["The bound molecule has a bond far longer than in the gas (C–O, by 21%), so it's only loosely called whole."]}}, "Si₃N₄": {"cell": "1.16 nm², 105 atoms before the gas, 1×1 k-points and 540 eV", "whole_molecule": {"held_by": "1 hydrogen bond between its H and the face's N and 2 hydrogen bonds between its O and the face's H", "shortest_distances_Å": {"its H to the face's N": 1.56, "its O to the face's H": 1.89}, "its_most_stretched_bond": "O–H, by 8%", "bader_charge_of_the_bound_molecule_e": -0.1, "binding_energy_eV": {"r²SCAN+rVV10": -1.02, "rev-vdW-DF2": -0.93, "optB88-vdW": -1.04, "HSE06-D3(BJ)": -1.05, "ωB97M-V": -0.95, "spread": "0.12 eV (12%)"}, "vibrations": "calculated", "desorption": {"log10_prefactor_per_second_at_400_C": 18.0, "log10_rate_constant_per_second": {"r²SCAN+rVV10": [9.0, 11.1, 12.3], "rev-vdW-DF2": [9.9, 11.7, 12.9], "optB88-vdW": [8.9, 10.9, 12.2], "HSE06-D3(BJ)": [8.8, 10.9, 12.1], "ωB97M-V": [9.8, 11.6, 12.8], "spread": [1.1, 0.8, 0.8]}}}, "fastest_reaction_by_r²SCAN+rVV10_at_400_C": {"equation": "NH₂* + AcOH → OAc* + NH₃", "doubts": ["Some of these results are doubtful; see the notes after them."], "sort": "condensation of its O–H with the face's N–H group", "lengths_at_its_top_Å": {"O–H, parting": 1.55, "H–N, forming": 1.07, "Si–O, forming": 2.17}, "reaction_energy_with_the_by_product_in_the_gas_eV": {"r²SCAN+rVV10": -0.68, "rev-vdW-DF2": -0.58, "optB88-vdW": -0.68, "HSE06-D3(BJ)": -0.63, "ωB97M-V": -0.69, "spread": "0.11 eV (16%)"}, "desorption_barrier_of_the_by_product_eV": {"r²SCAN+rVV10": 0.33, "rev-vdW-DF2": 0.28, "optB88-vdW": 0.34, "HSE06-D3(BJ)": 0.29, "ωB97M-V": 0.34, "spread": "0.06 eV (18%)"}, "vibrations": "calculated and estimated", "log10_prefactor_per_second_at_400_C": 13.3, "notes_on_the_results": {"doubts": ["Its top has no imaginary vibration among the atoms that were moved, so it's very flat, or needs more of the face to move."]}}, "log10_rate_of_the_fastest_reaction_per_site_per_second": {"r²SCAN+rVV10": [2.0, 1.6, 1.4], "rev-vdW-DF2": [0.8, 0.7, 0.7], "optB88-vdW": [2.0, 1.7, 1.5], "HSE06-D3(BJ)": [1.4, 1.2, 1.1], "ωB97M-V": [1.1, 1.0, 0.9], "spread": [1.2, 1.0, 0.8]}, "other_reactions": [{"equation": "AcOH → OAc* + H*, by O–H scission, opening one of the face's Si–N bonds", "notes_on_the_results": {"doubts": ["At 400 °C its product mostly falls back."]}}]}}, "inhibitor_layers": {"W(110)": {"molecules_in_the_cell": 11, "molecules_per_nm2": 7.4, "height_Å": 4.7, "bonds_to_the_face": {"O–W": {"for_each_molecule": 1.9, "mean_Å": 2.08}}, "share_of_the_face_hidden_from_above": 0.98, "widest_opening_from_above_Å": 0.5, "widest_opening_with_one_missing_Å": 0.9, "energy_of_adding_the_first_eV": {"r²SCAN+rVV10": -2.27, "rev-vdW-DF2": -2.1, "optB88-vdW": -2.2, "spread": "0.17 eV (7%)"}, "loss_by_heat": {"equation": "C₂H₃O₂* → C₂H₃O* + O*", "doubts": ["An acid's layer on a metal may also decompose by C–H scission, which wasn't searched, and so may go far sooner than this.", "Some of these results are doubtful; see the notes after them."], "top_eV": {"r²SCAN+rVV10": 2.2, "rev-vdW-DF2": 2.13, "optB88-vdW": 2.17, "spread": "0.07 eV (3%)"}, "reaction_energy_eV": {"r²SCAN+rVV10": 2.0, "rev-vdW-DF2": 1.94, "optB88-vdW": 1.96, "spread": "0.06 eV (3%)"}, "vibrations": "calculated and estimated", "log10_rate_of_crossing_its_top_per_molecule_per_second": {"r²SCAN+rVV10": [-7.5, -2.8, 0.1], "rev-vdW-DF2": [-6.8, -2.3, 0.6], "optB88-vdW": [-7.2, -2.6, 0.3], "spread": [0.7, 0.5, 0.5]}, "notes_on_the_results": {"doubts": ["By r²SCAN+rVV10 at 400 °C its product mostly falls back, so its rate of crossing is an upper limit on its decomposing by this path.", "In C₂H₃O₂* → C₂H₃O* + O* nothing was followed to the gas. Its products lie where the path ended, which may be far above their lowest places. So the molecule may decompose nearly as fast as it crosses that top.", "The layer is crowded, in that its weakest molecule gains 1.5 eV less than a lone one in r²SCAN+rVV10. Any one molecule's loss can relieve that, so a fast loss may only thin the layer."]}}, "loss_by_H₂": {"equation": "C₂H₃O₂* + H₂ → AcOH + H*", "doubts": ["Some of these results are doubtful; see the notes after them."], "top_eV": {"r²SCAN+rVV10": 1.62, "rev-vdW-DF2": 1.67, "optB88-vdW": 1.7, "spread": "0.08 eV (5%)"}, "reaction_energy_with_the_by_product_in_the_gas_eV": {"r²SCAN+rVV10": 1.76, "rev-vdW-DF2": 1.6, "optB88-vdW": 1.8, "spread": "0.20 eV (11%)"}, "vibrations": "calculated", "log10_rate_per_molecule_per_second": {"r²SCAN+rVV10": [-12.2, -8.5, -6.2], "rev-vdW-DF2": [-12.7, -8.9, -6.5], "optB88-vdW": [-13.0, -9.2, -6.7], "spread": [0.8, 0.7, 0.5]}, "notes_on_the_results": {"doubts": ["The layer is crowded, in that its weakest molecule gains 1.5 eV less than a lone one in r²SCAN+rVV10. Any one molecule's loss can relieve that, so a fast loss may only thin the layer."]}}}, "Si₃N₄": {"form": "a layer of C₂H₃O₂ from AcOH, held by O–Si bonds, in place of some of the face's NH₂ (AcOH + NH₂* → C₂H₃O₂* + NH₃)", "molecules_in_the_cell": 5, "molecules_per_nm2": 4.3, "height_Å": 2.9, "bonds_to_the_face": {"O–Si": {"for_each_molecule": 1.0, "mean_Å": 1.67}}, "hydrogen_bonds": {"the face's N–H to its O": {"for_each_molecule": 0.6, "mean_Å": 2.16}}, "share_of_the_face_hidden_from_above": 0.73, "widest_opening_from_above_Å": 3.4, "widest_opening_with_one_missing_Å": 3.4, "face's_protons_left_in_the_cell": {"N–H": 5}, "energy_of_adding_the_first_eV": {"r²SCAN+rVV10": -0.74, "rev-vdW-DF2": -0.68, "optB88-vdW": -0.79, "HSE06-D3(BJ)": -0.7, "ωB97M-V": -0.77, "spread": "0.11 eV (15%)"}, "loss_by_heat": {"equation": "C₂H₃O₂* + H* → AcOH", "doubts": ["Some of these results are doubtful; see the notes after them."], "top_eV": {"r²SCAN+rVV10": 2.13, "rev-vdW-DF2": 2.08, "optB88-vdW": 2.16, "HSE06-D3(BJ)": 2.16, "ωB97M-V": 2.2, "spread": "0.12 eV (6%)"}, "note": "In r²SCAN+rVV10 its top is crossed far faster than this, and the rate is set by the escape of what leaves.", "reaction_energy_with_the_by_product_adsorbed_eV": {"r²SCAN+rVV10": 1.95, "rev-vdW-DF2": 1.85, "optB88-vdW": 1.94, "HSE06-D3(BJ)": 1.97, "ωB97M-V": 2.05, "spread": "0.20 eV (10%)"}, "reaction_energy_with_the_by_product_in_the_gas_eV": {"r²SCAN+rVV10": 4.13, "rev-vdW-DF2": 3.84, "optB88-vdW": 4.05, "HSE06-D3(BJ)": 4.16, "ωB97M-V": 4.24, "spread": "0.40 eV (10%)"}, "vibrations": "calculated", "log10_rate_per_molecule_per_second": {"r²SCAN+rVV10": [-20.9, -12.2, -6.8], "rev-vdW-DF2": [-18.1, -10.1, -5.0], "optB88-vdW": [-20.1, -11.7, -6.3], "HSE06-D3(BJ)": [-21.1, -12.4, -7.0], "ωB97M-V": [-21.9, -13.1, -7.5], "spread": [3.8, 3.0, 2.5]}, "notes_on_the_results": {"doubts": ["One of its bonds parts where no saddle was located, so its saddle is that of another stage.", "Its saddle is very loose, or another motion's.", "The layer is crowded, in that its weakest molecule gains 0.3 eV less than a lone one in r²SCAN+rVV10. Any one molecule's loss can relieve that, so a fast loss may only thin the layer."]}}, "loss_by_H₂": {"equation": "C₂H₃O₂* + H₂ → AcOH + H*", "doubts": ["Some of these results are doubtful; see the notes after them."], "top_eV": {"r²SCAN+rVV10": 1.9, "rev-vdW-DF2": 1.85, "optB88-vdW": 1.92, "HSE06-D3(BJ)": 1.91, "ωB97M-V": 2.11, "spread": "0.26 eV (14%)"}, "reaction_energy_with_the_by_product_in_the_gas_eV": {"r²SCAN+rVV10": 1.1, "rev-vdW-DF2": 0.97, "optB88-vdW": 1.14, "HSE06-D3(BJ)": 0.94}, "vibrations": "calculated", "log10_rate_per_molecule_per_second": {"r²SCAN+rVV10": [-16.2, -12.0, -9.4], "rev-vdW-DF2": [-15.8, -11.7, -9.1], "optB88-vdW": [-16.5, -12.2, -9.5], "HSE06-D3(BJ)": [-16.4, -12.1, -9.4], "ωB97M-V": [-18.3, -13.7, -10.7], "spread": [2.5, 2.0, 1.6]}, "notes_on_the_results": {"doubts": ["The layer is crowded, in that its weakest molecule gains 0.3 eV less than a lone one in r²SCAN+rVV10. Any one molecule's loss can relieve that, so a fast loss may only thin the layer."]}}}}, "precursor_on_a_full_layer": {"W(110)": {"note": "These take the layer as given, though r²SCAN+rVV10 doesn't show it to stay at 550 °C.", "cell": "1.48 nm², with 161 atoms in the slab and its layer, 2×2 k-points and a cutoff of 570 eV", "doubts": ["Some of these results are doubtful; see the notes after them."], "not_searched": ["The clean face's reaction MoF₆ → MoF₄* + F* + F* wasn't searched here."], "whole_molecule": {"held_by": "the charge that it has traded with the surface, with no bond or hydrogen bond, going by distances", "shortest_distances_Å": {"its F to an inhibitor's H": 2.13}, "height_of_its_Mo_above_the_undisturbed_layer's_highest_heavy_atom_Å": 3.2, "bader_charge_of_the_bound_molecule_e": -0.81, "binding_energy_eV": {"r²SCAN+rVV10": -1.72, "rev-vdW-DF2": -1.46, "optB88-vdW": -1.64, "spread": "0.26 eV (15%)"}, "vibrations": "estimated", "desorption": {"log10_prefactor_per_second_at_400_C": 15.3, "log10_rate_constant_per_second": {"r²SCAN+rVV10": [0.1, 3.5, 5.7], "rev-vdW-DF2": [2.6, 5.5, 7.2], "optB88-vdW": [0.9, 4.1, 6.2], "spread": [2.5, 2.0, 1.5]}}}, "fastest_reaction_by_r²SCAN+rVV10_at_400_C": {"equation": "[C₂H₃O₂]* + MoF₆ → F* + [C₂H₃O₂]MoF₅*, where the inhibitor's group is in square brackets", "sort": "an attack at the O that anchors the inhibitor, with a ligand going to the face's W", "lengths_at_its_top_Å": {"Mo–F, parting": 2.03, "Mo–O, forming": 2.2}, "barrier_eV": {"r²SCAN+rVV10": 3.17, "rev-vdW-DF2": 3.54, "optB88-vdW": 3.42, "spread": "0.37 eV (12%)"}, "top_eV": {"r²SCAN+rVV10": 1.45, "rev-vdW-DF2": 2.08, "optB88-vdW": 1.78, "spread": "0.63 eV (43%)"}, "vibrations": "estimated", "log10_prefactor_per_second_at_400_C": 12.0}, "note_on_the_rates": "They take the molecule to wait as the bound ion, whose coverage isn't known. An empty site's rate, which is an upper limit, has a log10 of -11.3 at 400 °C in r²SCAN+rVV10.", "log10_rate_of_the_fastest_reaction_per_site_per_second": {"r²SCAN+rVV10": [-18.7, -12.0, -9.2], "rev-vdW-DF2": [-22.3, -16.0, -13.0], "optB88-vdW": [-21.2, -14.1, -11.2], "spread": [3.6, 4.0, 3.8]}, "other_reactions": [{"equation": "MoF₆ → MoF₅* + F*", "doubts": ["Its way in between the inhibitors wasn't followed all the way from the gas, and may have a higher point.", "Some of these results are doubtful; see the notes after them."], "notes_on_the_results": {"doubts": ["The search moved inhibitors by up to 1.7 Å across the face, and the energies include that. No barrier to those moves was calculated, so the layer may block more than this shows."]}}], "notes_on_the_results": {"doubts": ["The bound precursor is partly or wholly an ion, with no bond to the face or the layer. Such ions repel, so this binding holds only for about one to a cell, and doesn't show that they would fill the sites. No hybrid checked that transfer of charge, which semilocal functionals tend to overstate."]}}, "Si₃N₄": {"cell": "1.16 nm², with 125 atoms in the slab and its layer, 1×1 k-points and a cutoff of 570 eV", "whole_molecule": {"held_by": "no bond or hydrogen bond, going by distances", "shortest_distances_Å": {"its F to the face's H": 2.3}, "height_of_its_Mo_above_the_undisturbed_layer's_highest_heavy_atom_Å": 0.3, "bader_charge_of_the_bound_molecule_e": -0.32, "binding_energy_eV": {"r²SCAN+rVV10": -0.59, "rev-vdW-DF2": -0.44, "optB88-vdW": -0.7, "HSE06-D3(BJ)": -0.32, "spread": "0.38 eV (64%)"}, "vibrations": "estimated", "desorption": {"log10_prefactor_per_second_at_400_C": 15.3, "log10_rate_constant_per_second": {"r²SCAN+rVV10": [11.0, 12.0, 12.6], "rev-vdW-DF2": [12.4, 13.1, "at once"], "optB88-vdW": [10.0, 11.2, 11.9], "HSE06-D3(BJ)": ["at once", "at once", "at once"]}}}, "fastest_reaction_by_r²SCAN+rVV10_at_400_C": {"equation": "N–H* + MoF₆ → N–MoF₅* + HF", "sort": "exchange of its F with the face's N–H", "lengths_at_its_top_Å": {"N–H, parting": 1.33, "H–F, forming": 1.1, "Mo–N, forming": 2.02}, "barrier_eV": {"r²SCAN+rVV10": 1.02, "rev-vdW-DF2": 1.2, "optB88-vdW": 1.25}, "top_eV": {"r²SCAN+rVV10": 0.43, "rev-vdW-DF2": 0.76, "optB88-vdW": 0.55, "HSE06-D3(BJ)": 0.68, "spread": "0.33 eV (77%)"}, "reaction_energy_with_the_by_product_in_the_gas_eV": {"r²SCAN+rVV10": -0.24, "rev-vdW-DF2": -0.09, "optB88-vdW": -0.3, "HSE06-D3(BJ)": -0.4, "spread": "0.31 eV (129%)"}, "desorption_barrier_of_the_by_product_eV": {"r²SCAN+rVV10": 0.57, "rev-vdW-DF2": 0.43, "optB88-vdW": 0.48, "HSE06-D3(BJ)": 0.39, "spread": "0.18 eV (32%)"}, "vibrations": "calculated and from the clean face and estimated", "log10_prefactor_per_second_at_400_C": 11.2}, "log10_rate_of_the_fastest_reaction_per_site_per_second": {"r²SCAN+rVV10": [-3.2, -3.4, -2.8], "rev-vdW-DF2": [-6.9, -5.9, -4.8], "optB88-vdW": [-4.0, -4.3, -3.5], "HSE06-D3(BJ)": [-4.9, -5.3, -4.3], "spread": [3.7, 2.5, 2.0]}}}, "precursor_on_a_layer_with_one_molecule_missing": {"W(110)": {"note": "These take the layer as given, though r²SCAN+rVV10 doesn't show it to stay at 550 °C.", "cell": "1.48 nm², with 154 atoms in the slab and its layer, 2×2 k-points and a cutoff of 570 eV", "doubts": ["Some of these results are doubtful; see the notes after them."], "not_searched": ["The clean face's reaction MoF₆ → MoF₄* + F* + F* wasn't searched here."], "whole_molecule": {"held_by": "the charge that it has traded with the surface, with no bond or hydrogen bond, going by distances", "shortest_distances_Å": {"its F to an inhibitor's H": 2.2}, "height_of_its_Mo_above_the_undisturbed_layer's_highest_heavy_atom_Å": 2.4, "bader_charge_of_the_bound_molecule_e": -0.93, "binding_energy_eV": {"r²SCAN+rVV10": -1.99, "rev-vdW-DF2": -1.58, "optB88-vdW": -1.81, "spread": "0.41 eV (21%)"}, "vibrations": "estimated", "desorption": {"log10_prefactor_per_second_at_400_C": 15.3, "log10_rate_constant_per_second": {"r²SCAN+rVV10": [-2.5, 1.5, 4.0], "rev-vdW-DF2": [1.4, 4.6, 6.5], "optB88-vdW": [-0.7, 2.9, 5.1], "spread": [3.9, 3.1, 2.5]}}}, "fastest_reaction_by_r²SCAN+rVV10_at_400_C": {"equation": "MoF₆ → MoF₅* + F*", "doubts": ["Some of these results are doubtful; see the notes after them."], "sort": "scission of its Mo–F bond", "lengths_at_its_top_Å": {"Mo–F, parting": 2.0}, "barrier_eV": {"r²SCAN+rVV10": 1.03, "rev-vdW-DF2": 1.38, "optB88-vdW": 1.29, "spread": "0.35 eV (34%)"}, "top_eV": {"r²SCAN+rVV10": -0.96, "rev-vdW-DF2": -0.2, "optB88-vdW": -0.52, "spread": "0.76 eV (79%)"}, "reaction_energy_eV": {"r²SCAN+rVV10": -2.3, "rev-vdW-DF2": -1.8, "optB88-vdW": -2.03, "spread": "0.50 eV (22%)"}, "vibrations": "estimated", "log10_prefactor_per_second_at_400_C": 12.0, "notes_on_the_results": {"doubts": ["By r²SCAN+rVV10 at 400 °C its product mostly falls back, so its rate rests on the assumed further step, and would be higher if that is quicker, as when its parts move apart on the metal or one of them desorbs.", "Its product has a MoF₅ with no bond to the face or the layer. Whether that would stay wasn't calculated."]}}, "note_on_the_rates": "They take the molecule to wait as the bound ion, whose coverage isn't known. An empty site's rate, which is an upper limit, has a log10 of 3.8 at 400 °C in r²SCAN+rVV10.", "log10_rate_of_the_fastest_reaction_per_site_per_second": {"r²SCAN+rVV10": [1.7, 1.4, 0.6], "rev-vdW-DF2": [-1.5, 0.0, -2.1], "optB88-vdW": [-0.6, 0.6, -0.7], "spread": [3.2, 1.4, 2.7]}, "notes_on_the_results": {"doubts": ["The bound precursor is partly or wholly an ion, with no bond to the face or the layer. Such ions repel, so this binding holds only for about one to a cell, and doesn't show that they would fill the sites. No hybrid checked that transfer of charge, which semilocal functionals tend to overstate."]}}, "Si₃N₄": {"cell": "1.16 nm², with 121 atoms in the slab and its layer, 1×1 k-points and a cutoff of 570 eV", "whole_molecule": {"held_by": "bonding of its Mo to the face's N and hydrogen bonding of its F to the face's H", "shortest_distances_Å": {"its F to the face's H": 2.2, "its Mo to the face's N": 2.26}, "height_of_its_Mo_above_the_undisturbed_layer's_highest_heavy_atom_Å": -0.9, "bader_charge_of_the_bound_molecule_e": -0.37, "binding_energy_eV": {"r²SCAN+rVV10": -0.9, "rev-vdW-DF2": -0.53, "optB88-vdW": -0.78, "HSE06-D3(BJ)": -0.69, "spread": "0.37 eV (41%)"}, "vibrations": "estimated", "desorption": {"log10_prefactor_per_second_at_400_C": 17.2, "log10_rate_constant_per_second": {"r²SCAN+rVV10": [8.8, 10.7, 11.8], "rev-vdW-DF2": [12.3, "at once", "at once"], "optB88-vdW": [9.9, 11.6, 12.6], "HSE06-D3(BJ)": [10.8, 12.2, 13.1], "spread": [3.5, null, null]}}}, "fastest_reaction_by_r²SCAN+rVV10_at_400_C": {"equation": "N–H* + MoF₆ → N–MoF₅* + HF", "sort": "exchange of its F with the face's N–H", "lengths_at_its_top_Å": {"N–H, parting": 1.32, "Mo–F, parting": 2.26, "Mo–N, forming": 2.02}, "barrier_eV": {"r²SCAN+rVV10": 1.23, "rev-vdW-DF2": 1.15, "optB88-vdW": 1.21, "HSE06-D3(BJ)": 1.21, "spread": "0.08 eV (7%)"}, "top_eV": {"r²SCAN+rVV10": 0.32, "rev-vdW-DF2": 0.62, "optB88-vdW": 0.43, "HSE06-D3(BJ)": 0.52, "spread": "0.30 eV (94%)"}, "reaction_energy_with_the_by_product_in_the_gas_eV": {"r²SCAN+rVV10": -0.39, "rev-vdW-DF2": -0.26, "optB88-vdW": -0.45, "HSE06-D3(BJ)": -0.59, "spread": "0.33 eV (85%)"}, "desorption_barrier_of_the_by_product_eV": {"r²SCAN+rVV10": 0.57, "rev-vdW-DF2": 0.43, "optB88-vdW": 0.48, "HSE06-D3(BJ)": 0.41, "spread": "0.16 eV (28%)"}, "vibrations": "calculated and from the clean face and estimated", "log10_prefactor_per_second_at_400_C": 13.2}, "log10_rate_of_the_fastest_reaction_per_site_per_second": {"r²SCAN+rVV10": [-1.4, -2.5, -2.0], "rev-vdW-DF2": [-4.9, -4.7, -3.9], "optB88-vdW": [-2.1, -3.3, -2.7], "HSE06-D3(BJ)": [-2.7, -4.0, -3.2], "spread": [3.5, 2.2, 1.9]}, "other_reactions": [{"equation": "MoF₆ → MoF₅* + F*", "r²SCAN+rVV10": {"reaction_energy_eV": -1.31}, "notes_on_the_results": {"doubts": ["At 400 °C its product mostly falls back."]}}, {"equation": "[C₂H₃O₂]* + MoF₆ → F* + [C₂H₃O₂]MoF₅, where the inhibitor's group is in square brackets", "doubts": ["Some of these results are doubtful; see the notes after them."], "r²SCAN+rVV10": {"reaction_energy_with_the_by_product_in_the_gas_eV": -0.21}, "notes_on_the_results": {"doubts": ["Its saddle wasn't followed down to the reactants and the products.", "At its path's end the by-product is still bonded to a five-fold atom, so that is only an intermediate, and a higher saddle may follow.", "Other bonds changed too, or an inhibitor was pushed up, and the energies include that."]}}]}}, "comparison": {"about": "These are calculated steps on ideal slabs, and no forecast of whether or where a film grows, even where the methods agree. A rule that we built on such steps called 22 of 50 published cases of selective deposition rightly (44%), where always saying “no selectivity” gets 25. What follows comes from the same states as the rates above. The precursor's uptake is how often an empty site gains it for at least a second. Where the bound molecule stays that long, every collision is assumed to count, less any that a calculated saddle before that state turns back. Otherwise it's the collisions times the chance of its likeliest reaction that leaves its central atom there. It has a range where a product can fall back or carry that atom off, or where the whole molecule, if it ignored its neighbours, would fill most sites but leaves within a second, as the further step that uses that state up takes a second or no time. Where r²SCAN+rVV10 has a by-product leave within that second, its calculated exit is the further step, and gives no range. By our own criterion the inhibitor stays where a lone molecule takes the layer's form within 100 s at 100 Pa, and then can't return to the gas within a second. A form that loses an H to a metal, or an acidic one to a bare metallic nitride's N or a metal's adsorbed O (whose hop to the metal is assumed), stays instead unless it's over 0.2 eV uphill in free energy, with that H adsorbed or gone as H₂ at 0.1 Pa, and always where we lack the H's energy. The layer is then taken to be complete, unless heat removes one of its molecules, or takes one over the top of a scission on a metal (other than a β hydrogen's), within a second, which may only thin it, and the precursor then has no rate. Nor has it where a form that wouldn't last crosses such a top, or loses one of two fragments other than H, sooner than it returns to the gas. Otherwise, where no form stays the surface is taken to be clean, though a few molecules may still break there, and where only another form does, whose layer wasn't calculated, the precursor has no rate. A layer is full by our own cut-off on what a further molecule gains, and a missing molecule's site is as it was before the inhibitor came. Further bonds, cross-links and reactions of a molecule's leftover ligands are left out, and only a few sorts of loss were searched. A form that has given off a by-product is assumed not to return, though on a hydroxylated oxide it might, by taking a neighbouring OH's proton.", "the_inhibitor's_fate": {"W(110)": {"note": "These leave out a possible way of decomposing, which wasn't searched.", "r²SCAN+rVV10": ["stays", "stays", "may decompose"], "rev-vdW-DF2": ["stays", "stays but may not fill its layer", "may decompose"], "optB88-vdW": ["stays", "stays but may not fill its layer", "may decompose"]}, "Si₃N₄": {"r²SCAN+rVV10": ["stays", "stays", "stays"], "rev-vdW-DF2": ["stays", "stays", "stays"], "optB88-vdW": ["stays", "stays", "stays"], "HSE06-D3(BJ)": ["stays", "stays", "stays"], "ωB97M-V": ["stays", "stays", "stays"]}}, "log10_of_the_precursor's_uptake_on_W(110)_over_that_on_Si₃N₄": {"without the inhibitor": {"r²SCAN+rVV10": [0.2, 1.0, 1.7], "rev-vdW-DF2": [2.2, 2.9, 3.3], "optB88-vdW": [0.5, 1.8, "1.4 to 2.4"], "spread": [2.0, 1.9, 1.9]}}, "at_400_C": {"the inhibitor": "By r²SCAN+rVV10, on W(110) the inhibitor stays, and on Si₃N₄ it stays. On W(110) heat breaks up a better-held molecule of the layer in very roughly 10^3 s (C₂H₃O₂* → C₂H₃O* + O*, +2.0 eV), though its fragments lie so high, where its path ended, that they would nearly always rejoin. What that leaves can differ from the calculated gap. On W(110) the layer may decompose far sooner than calculated, by a scission that wasn't searched.", "without the inhibitor": "By r²SCAN+rVV10, on W(110) the precursor binds by 3.5 eV and stays, and is assumed to be taken up at every collision, which is an upper limit, as any barrier on its way in is left out. On Si₃N₄ the precursor is taken up by reacting (N–H* + MoF₆ → N–MoF₅* + HF), at about 10^3 s⁻¹. Its calculated uptake is at least tenfold faster on W(110) by all 3 methods. It's over 1 s⁻¹ on both by all 3 methods."}}}